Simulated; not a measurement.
{"film": "amorphous In–Ga oxide (In:Ga = 3:1)", "defect": "one added H", "method": "Plane-wave PAW DFT in VASP 6.6.1, with the potentials In_d, Ga_d_GW, Zn, O and H, at 450 eV, in a periodic amorphous cell of about 72 metal atoms, made self-consistent at the one k-point (¼, ¼, ¼). Each run begins with a rough one in PBEsol, which in a charged cell gives a BRMIX warning, as it starts from neutral atoms. Every run is a single point at a structure that r²SCAN relaxed in our DFT code, in a cell that a learned potential had quenched. A defect's structure is a minimum from a search about one site. It needn't be the lowest there, nor its charge the stable one. The cell has one defect for about 100 O, and a uniform background cancels any charge. Its O are matched to the perfect film's by the least movement, which also names any vacant site, and a distance from the defect is from the nearest of that site and its H. r²SCAN and LAK are meta-GGAs, and HSE06 is a screened hybrid. A shift is a core electron's binding energy, as XPS sees it, less its element's mean in the perfect cell. An initial-state shift has no hole, and is that of the depth of r²SCAN's 1s level, for the metals too. A shift with the hole comes from the cost in total energy of taking an electron from one atom's O 1s, In 3d, Ga 2p or Zn 2p shell and out of the cell, while the valence electrons relax, without spin, and the atoms and the other core electrons are held. That cost less the 1s level's depth is set against its mean over eight O, or two atoms of that metal, drawn at random from the perfect cell, and the difference is added to the initial-state shift. A defect's cell is aligned with the perfect one on the levels of the half of the atoms that lie furthest from the defect. The atoms described are any hydroxyl's O, the nearest metal to any H on metal and, where electrons are trapped, the nearby metal or pair of metals whose spheres gain most s electrons in r²SCAN. Beside an H, those must also match the metals that hold the electrons in our DFT code. If that leaves no O or no metal, the most changed one is added, which is that within 4 Å whose 1s level the defect moves most, up or down. In, Ga and Zn count as bonded to O within 2.65, 2.35 and 2.5 Å, and to H within 2.45, 2.2 and 2.25, and H to O within 1.3.", "film's_making": "The film is modelled by 8 cubic, periodic and stoichiometric cells of 180 atoms, with no surface and no hydrogen of their own. A learned potential cooled each from a melt, at 10 K/ps from 1,900 to 700 K, at no pressure. r²SCAN relaxed the cells to zero pressure, though a cube keeps a shear stress of about 1 GPa, and aged them: it put a vacancy (neutral, and +2) or a proton at each O, or a hydride beside each metal atom, relaxed, undid that and relaxed again, and kept any form that was over 0.04 eV lower with no O–O or metal–metal bond. A wider search can still find lower ones. A sputtered or ALD film isn't made so, and its structure may differ.", "known_errors": "An initial-state shift can have the wrong sign beside a defect: in our first 450 or so defects, r²SCAN's hole added 0.4 to 1.0 eV at a hydroxyl, and took 0.3 to 1.0 eV from a metal with trapped electrons, 0.2 ± 0.1 from a hydride's metal and 0.1 ± 0.2 from an O beside a vacancy. Beside a charged defect that was alone, with no free carriers, the shifts would be roughly 0.2 eV higher for each positive charge and lower for each negative one, which can be 100% of them, and that isn't added. The few drawn atoms leave the zero of the shifts with a hole unsure by about 0.04 eV, or 8% of a shift of 0.5 eV. In five defects' cells, a cutoff of 600 eV or four k-points moved r²SCAN's shifts by at most 0.01 eV, or 2% of their mean size. Between gases, such shifts were within about 5% of those of PySCF with all electrons, though each metal had only two or three gases. No larger cell was tried, and no second code has repeated a film.", "lab_check": "Against hydroxyls' measured O 1s shifts in eight crystalline hydroxides and oxyhydroxides, r²SCAN's were 14% (0.16 eV) off on average, mostly too small, which passes our bar of 25%. LAK's and HSE06's were 12% off. In amorphous InGaZnO₄, ZnGa₂O₄ and ZnAl₂O₄, seven separations of O 1s from a metal's line, less the same in that metal's own oxide, were 92% (0.23 eV) off in r²SCAN, which misses that bar, though the sources themselves scatter by 0.1 to 0.3 eV. The shifts of metal–metal bonds in GaSe and InSe had the right sign and were 33% too small, but are too few for a test. No shift at a vacancy or a hydride was checked.", "series": "XPS shifts: added H atoms in amorphous In–Ga oxide (In:Ga = 3:1)", "cell": {"name": "cell 4, site 170, from a later search", "atoms_with_no_defect": "In54 Ga18 O108", "side_Å": 13.26, "film's_density_g/cm³": 6.51}, "charge": "+1", "hydrogen_is": "a hydroxyl", "atoms_within_4_Å_of_the_defect_or_described_below,_by_their_numbers_in_this_cell,_xyz_in_Å": "H 180: 0.00 0.00 0.00; O 128: 0.02 -0.73 0.65; O 93: -0.31 1.61 -1.11; O 170: 0.61 -1.30 -2.12; In 17: -1.03 -0.21 2.47; In 23: -0.32 -2.57 -0.78; In 0: 0.33 2.68 0.59; O 121: -2.10 -1.25 -1.52; In 20: -0.85 0.01 -2.79; In 19: 2.29 -1.53 1.15; O 168: -0.52 1.90 2.32; O 77: 2.56 1.90 -0.74; O 91: 2.90 0.37 1.65; In 53: -3.40 -0.32 -0.23; O 135: -2.95 0.24 1.73; O 102: 1.14 -3.27 0.65; O 98: 3.23 -1.43 -0.81; In 38: 1.25 2.61 -2.29; O 176: 1.19 -1.88 2.99; O 131: -3.30 1.84 -0.65; O 107: 1.93 2.86 1.92; O 82: -1.60 -3.56 0.73", "about_this_form": ["The film doesn't go back once this defect is undone, so its changes include a lasting rearrangement."], "atoms": [{"line": "O 1s of atom 128", "is": "a hydroxyl's O", "neighbours_(and_how_many_O_each_metal_has)": "In at 2.16 Å (5 O), In at 2.36 Å (7 O), In at 2.47 Å (6 O); H at 0.979 Å", "from_the_defect_Å": 0.98, "in_the_perfect_film": "In at 2.14 Å (5 O), In at 2.17 Å (6 O), In at 2.26 Å (6 O), In at 2.40 Å (6 O)", "moved_from_there_Å": 0.18, "initial-state_shift_in_r²SCAN_eV": 0.75, "of_which_the_change_from_the_perfect_film_eV": 0.88, "shift_with_the_hole_eV": {"r²SCAN": 1.33, "LAK": 1.48, "HSE06": 1.32}}, {"line": "In 3d of atom 38", "is": "the most changed metal within 4 Å", "neighbours": "O at 2.11, 2.14, 2.15, 2.20, 2.24 and 2.30 Å; nearest metal Ga at 2.96 Å", "from_the_defect_Å": 3.69, "in_the_perfect_film": "O at 2.12, 2.14, 2.15, 2.17, 2.20 and 2.25 Å; nearest metal Ga at 2.94 Å", "moved_from_there_Å": 0.12, "initial-state_shift_in_r²SCAN_eV": -0.18, "of_which_the_change_from_the_perfect_film_eV": 0.18, "shift_with_the_hole_eV": {"r²SCAN": -0.2, "LAK": -0.19, "HSE06": -0.22}}], "other_atoms_within_4_Å": {"columns": "the atom (and its neighbours), its distance from the defect in Å, its initial-state shift in r²SCAN, and the change in that from the perfect film, in eV", "rows": ["O 93 (In4) 1.98 -0.16 0.06", "O 170 (In3) 2.56 -0.62 -0.06", "In 17 (5 O) 2.68 0.12 0.17", "In 23 (7 O, was 6 O) 2.70 -0.03 0.14", "In 0 (5 O, was 6 O) 2.76 0.03 0.02", "O 121 (In4) 2.87 0.18 -0.04", "In 20 (6 O) 2.92 -0.43 0.06", "In 19 (6 O) 2.99 -0.16 -0.03", "O 168 (In3Ga) 3.04 -0.09 0.17", "O 77 (In2Ga, was In3Ga) 3.27 -0.30 -0.44", "O 91 (In2Ga, was In3Ga) 3.36 -0.72 -0.31", "In 53 (5 O) 3.42 0.26 0.00", "O 135 (In3) 3.43 -0.09 0.02", "O 102 (In4) 3.53 0.12 -0.03", "O 98 (In3) 3.63 -0.10 -0.06", "O 176 (In2Ga) 3.73 -0.32 0.15", "O 131 (In3Ga) 3.83 0.42 0.00", "O 107 (In3Ga) 3.95 0.27 0.31", "O 82 (In3Ga) 3.97 0.24 0.04"]}, "initial-state_shifts_in_r²SCAN_of_the_cell's_107_O_other_than_a_hydroxyl's": {"mean_change_from_the_perfect_film_of_the_13_within_4_Å_eV": -0.01, "greatest_eV": {"here": 0.78, "at_the_same_sites_in_the_perfect_film": 0.73}, "number_over_+0.8_eV": {"here": 0, "at_the_same_sites_in_the_perfect_film": 0}}, "rough_addition_to_the_shifts_beside_the_defect_if_it_were_alone,_with_no_background_or_free_carriers,_as_a_point_charge_in_the_film's_calculated_static_permittivity_eV": 0.17, "mean_seconds_for_one_hole_on_16_vCPUs,_with_the_last_two_starting_from_r²SCAN's_orbitals": {"the start in PBEsol": 272, "r²SCAN": 390, "LAK": 642, "HSE06": 2416}, "run_times": ["r²SCAN ground state, with core levels and field gradients, in VASP, 2 runs (180 to 181 atoms): 418 to 552 s each on 16 vCPUs (AMD EPYC, Intel Xeon).", "single points with a core hole in r²SCAN, then LAK, then HSE06, in VASP, 2 runs (181 atoms): 3,586 to 3,858 s each on 16 vCPUs (AMD EPYC, Intel Xeon).", "LAK ground state, with core levels and field gradients, in VASP (181 atoms): 798 s on 16 vCPUs (Intel Xeon).", "HSE06 ground state, with core levels and field gradients, in VASP (181 atoms): 2,512 s on 16 vCPUs (AMD EPYC)."]}